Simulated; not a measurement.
{"film": "amorphous In–Zn oxide (In:Zn = 5:1)", "defect": "one H in an oxygen vacancy", "method": "Plane-wave PAW DFT in VASP 6.6.1, with the potentials In_d, Ga_d_GW, Zn, O and H, at 450 eV, in a periodic amorphous cell of about 72 metal atoms, made self-consistent at the one k-point (¼, ¼, ¼). Each run begins with a rough one in PBEsol, which in a charged cell gives a BRMIX warning, as it starts from neutral atoms. Every run is a single point at a structure that r²SCAN relaxed in our DFT code, in a cell that a learned potential had quenched. A defect's structure is a minimum from a search about one site. It needn't be the lowest there, nor its charge the stable one. The cell has one defect for about 100 O, and a uniform background cancels any charge. Its O are matched to the perfect film's by the least movement, which also names any vacant site, and a distance from the defect is from the nearest of that site and its H. r²SCAN and LAK are meta-GGAs, and HSE06 is a screened hybrid. A shift is a core electron's binding energy, as XPS sees it, less its element's mean in the perfect cell. An initial-state shift has no hole, and is that of the depth of r²SCAN's 1s level, for the metals too. A shift with the hole comes from the cost in total energy of taking an electron from one atom's O 1s, In 3d, Ga 2p or Zn 2p shell and out of the cell, while the valence electrons relax, without spin, and the atoms and the other core electrons are held. That cost less the 1s level's depth is set against its mean over eight O, or two atoms of that metal, drawn at random from the perfect cell, and the difference is added to the initial-state shift. A defect's cell is aligned with the perfect one on the levels of the half of the atoms that lie furthest from the defect. The atoms described are any hydroxyl's O, the nearest metal to any H on metal and, where electrons are trapped, the nearby metal or pair of metals whose spheres gain most s electrons in r²SCAN. Beside an H, those must also match the metals that hold the electrons in our DFT code. If that leaves no O or no metal, the most changed one is added, which is that within 4 Å whose 1s level the defect moves most, up or down. In, Ga and Zn count as bonded to O within 2.65, 2.35 and 2.5 Å, and to H within 2.45, 2.2 and 2.25, and H to O within 1.3.", "film's_making": "The film is modelled by 7 cubic, periodic and stoichiometric cells of 174 atoms, with no surface and no hydrogen of their own. A learned potential cooled each from a melt, at 30 K/ps from 1,900 to 700 K, at no pressure. Most compositions were cooled more slowly, but those like this one then tend to crystallise. 1 more of this film's cells was dropped for beginning to crystallise. r²SCAN relaxed the cells to zero pressure, though a cube keeps a shear stress of about 1 GPa, and aged them: it put a vacancy (neutral, and +2) or a proton at each O, or a hydride beside each metal atom, relaxed, undid that and relaxed again, and kept any form that was over 0.04 eV lower with no O–O or metal–metal bond. A wider search can still find lower ones. A sputtered or ALD film isn't made so, and its structure may differ.", "known_errors": "An initial-state shift can have the wrong sign beside a defect: in our first 450 or so defects, r²SCAN's hole added 0.4 to 1.0 eV at a hydroxyl, and took 0.3 to 1.0 eV from a metal with trapped electrons, 0.2 ± 0.1 from a hydride's metal and 0.1 ± 0.2 from an O beside a vacancy. Beside a charged defect that was alone, with no free carriers, the shifts would be roughly 0.2 eV higher for each positive charge and lower for each negative one, which can be 100% of them, and that isn't added. The few drawn atoms leave the zero of the shifts with a hole unsure by about 0.04 eV, or 8% of a shift of 0.5 eV. In five defects' cells, a cutoff of 600 eV or four k-points moved r²SCAN's shifts by at most 0.01 eV, or 2% of their mean size. Between gases, such shifts were within about 5% of those of PySCF with all electrons, though each metal had only two or three gases. No larger cell was tried, and no second code has repeated a film.", "lab_check": "Against hydroxyls' measured O 1s shifts in eight crystalline hydroxides and oxyhydroxides, r²SCAN's were 14% (0.16 eV) off on average, mostly too small, which passes our bar of 25%. LAK's and HSE06's were 12% off. In amorphous InGaZnO₄, ZnGa₂O₄ and ZnAl₂O₄, seven separations of O 1s from a metal's line, less the same in that metal's own oxide, were 92% (0.23 eV) off in r²SCAN, which misses that bar, though the sources themselves scatter by 0.1 to 0.3 eV. The shifts of metal–metal bonds in GaSe and InSe had the right sign and were 33% too small, but are too few for a test. No shift at a vacancy or a hydride was checked.", "series": "XPS shifts: single H atoms in oxygen vacancies in amorphous In–Zn oxide (In:Zn = 5:1)", "cell": {"name": "cell 1, site 137", "atoms_with_no_defect": "In60 Zn12 O102", "side_Å": 13.3, "film's_density_g/cm³": 6.63}, "charge": "+1", "hydrogen_is": "H on metal", "metals_about_the_vacant_site_in_the_perfect_film": "In3", "atoms_within_4_Å_of_the_defect_or_described_below,_by_their_numbers_in_this_cell,_xyz_in_Å": "the vacant site: -0.34 -0.29 -0.24; H 173: 0.00 0.00 0.00; In 15: -0.99 0.39 1.59; In 39: 1.57 0.00 -1.49; In 50: -2.73 -0.84 -0.68; O 145: 0.62 -1.66 -2.40; O 100: 0.23 -1.12 2.58; O 141: 0.85 -2.86 0.55; O 78: -2.93 0.91 0.56; O 165: -0.66 2.76 -0.86; In 35: 2.18 -1.35 1.50; O 85: -2.35 0.22 -2.45; O 113: -0.03 2.27 2.01; O 80: -2.69 -1.56 1.27; O 164: 2.77 -1.34 -0.50; In 21: -0.17 -3.27 -1.22; O 156: -1.99 -2.42 -1.91; O 138: 2.58 1.85 -0.62; O 153: 1.09 1.41 -2.90; In 7: -1.07 -1.18 -3.48; In 27: 2.01 2.51 1.30; Zn 64: -0.55 -2.93 2.06; O 158: 2.74 0.66 2.12; In 31: -1.92 2.28 -2.38; In 26: 1.26 3.27 -1.79", "atoms": [{"line": "O 1s of atom 80", "is": "the most changed O within 4 Å", "neighbours_(and_how_many_O_each_metal_has)": "In at 2.08 Å (5 O), In at 2.21 Å (6 O), In at 2.28 Å (6 O), In at 2.61 Å (5 O)", "from_the_defect_Å": 3.07, "in_the_perfect_film": "In at 2.13 Å (6 O), In at 2.17 Å (6 O), In at 2.20 Å (6 O)", "moved_from_there_Å": 0.06, "initial-state_shift_in_r²SCAN_eV": 0.01, "of_which_the_change_from_the_perfect_film_eV": 0.33, "shift_with_the_hole_eV": {"r²SCAN": -0.21, "LAK": -0.21, "HSE06": -0.23}}, {"line": "In 3d of atom 15", "is": "the nearest metal to an H on metal", "neighbours": "O at 2.10, 2.16, 2.18, 2.25 and 2.61 Å; H at 1.91 Å; nearest metal In at 3.11 Å", "from_the_defect_Å": 1.91, "in_the_perfect_film": "O at 2.06, 2.09, 2.17, 2.19 and 2.29 Å; nearest metal In at 2.98 Å", "moved_from_there_Å": 0.02, "initial-state_shift_in_r²SCAN_eV": 0.56, "of_which_the_change_from_the_perfect_film_eV": 0.51, "shift_with_the_hole_eV": {"r²SCAN": 0.36, "LAK": 0.36, "HSE06": 0.37}}], "other_atoms_within_4_Å": {"columns": "the atom (and its neighbours), its distance from the defect in Å, its initial-state shift in r²SCAN, and the change in that from the perfect film, in eV", "rows": ["In 39 (4 O and 1 H, was 5 O) 2.16 0.44 0.53", "In 50 (5 O, was 6 O) 2.49 -0.06 0.41", "O 145 (In3) 2.73 -0.14 0.21", "O 100 (In3Zn) 2.82 0.38 0.05", "O 141 (In3Zn) 2.93 0.05 0.11", "O 78 (In4) 2.96 0.29 0.25", "O 165 (In3) 2.97 -0.43 0.01", "In 35 (6 O) 2.97 0.43 0.04", "O 85 (In4) 3.03 0.15 0.06", "O 113 (In4) 3.04 0.42 0.02", "O 164 (In3) 3.11 -0.22 0.16", "In 21 (5 O) 3.14 0.08 0.06", "O 156 (In3Zn) 3.17 -0.10 0.16", "O 138 (In4) 3.24 0.18 0.11", "O 153 (In3) 3.41 -0.16 0.08", "In 7 (5 O) 3.44 -0.29 0.02", "In 27 (5 O) 3.47 0.30 0.03", "Zn 64 (5 O) 3.50 -0.10 0.01", "O 158 (In4) 3.53 0.59 -0.05", "In 31 (4 O) 3.71 -0.22 -0.04", "In 26 (6 O) 3.93 -0.34 0.02"]}, "initial-state_shifts_in_r²SCAN_of_the_cell's_101_O": {"mean_change_from_the_perfect_film_of_the_13_within_4_Å_eV": 0.11, "greatest_eV": {"here": 0.69, "at_the_same_sites_in_the_perfect_film": 0.69}, "number_over_+0.8_eV": {"here": 0, "at_the_same_sites_in_the_perfect_film": 0}}, "rough_addition_to_the_shifts_beside_the_defect_if_it_were_alone,_with_no_background_or_free_carriers,_as_a_point_charge_in_the_film's_calculated_static_permittivity_eV": 0.16, "mean_seconds_for_one_hole_on_16_vCPUs,_with_the_last_two_starting_from_r²SCAN's_orbitals": {"the start in PBEsol": 261, "r²SCAN": 324, "LAK": 457, "HSE06": 2098}, "run_times": ["r²SCAN ground state, with core levels and field gradients, in VASP, 2 runs (174 atoms): 545 to 740 s each on 16 vCPUs (AMD EPYC, Intel Xeon).", "single points with a core hole in r²SCAN, then LAK, then HSE06, in VASP, 2 runs (174 atoms): 2,991 to 3,291 s each on 16 vCPUs (AMD EPYC, Intel Xeon).", "LAK ground state, with core levels and field gradients, in VASP (174 atoms): 819 s on 16 vCPUs (AMD EPYC).", "HSE06 ground state, with core levels and field gradients, in VASP (174 atoms): 2,983 s on 16 vCPUs (Intel Xeon)."]}